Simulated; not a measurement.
{"formula": "BS2F3", "space_group": "C2/c", "property": "large polarons", "method": {"name": "r²SCAN+rVV10, by Fröhlich's model and Feynman's solution of it, from the band masses, the Born charges and the vibrations at Γ, with the response to a field in r²SCAN", "program": "dft", "known_error": "In our tests on six simple semiconductors and halides, the electrons' coupling lay within 20% of the value that follows from measurements in five (listed by Devreese, arXiv:cond-mat/0004497) and was half of it in CuCl (whose measured phonon we took from memory), and holes, edges of d or f bands and compounds of Pb, Bi or Po weren't tested."}, "notes": ["Masses are in electron masses, at the polar phonons' energy from each band edge, and α is the Fröhlich coupling. The model leaves out short-range forces, which can trap a carrier whatever its α.", "Here k is in the reciprocal vectors of the cell that is given.", "The remaining notes are on the crystal's structure and ground state.", "The gap of a halide in r²SCAN+rVV10 is typically 25 to 35% too narrow, by our tests."], "caution": "Some of these results are doubtful; see the notes after them.", "structure": {"cell": {"a": 8.245, "b": 9.477, "c": 5.752, "beta": 104.52}, "sites": [["B", "4e", 0, 0.0995, 0.25], ["S", "8f", 0.0636, 0.4195, 0.9196], ["F", "4e", 0, 0.9595, 0.25], ["F", "8f", 0.1411, 0.1671, 0.332]], "relaxed_in": "r²SCAN+rVV10", "starting_structure": "a calculated one from the Alexandria database"}, "values": {"electron_frohlich_coupling": null, "electron_polaron_binding_meV": null, "electron_polaron_mass_m_e": null, "hole_frohlich_coupling": null, "hole_polaron_binding_meV": null, "hole_polaron_mass_m_e": null, "mean_longitudinal_polar_phonon_meV": null}, "ground_state": {"method": "r²SCAN+rVV10", "program": "dft", "energy_above_hull_meV_per_atom": 57, "magnetic_order": "none"}, "notes_on_the_results": {"notes": ["A vibration at Γ is too near zero to tell whether the crystal would distort. It lies at 11i cm⁻¹, and its kinetic energy is 90% F.", "ε∞ is 3.05. What follows is for the undistorted crystal, and leaves out any vibration that stays imaginary with the long wave's own field. By the others, 1/ε∞ − 1/ε₀, as a mean over directions, is 0.0316. The longitudinal polar modes that screen most lie between 10 and 186 meV. One mean stands for them only roughly. Of all this, only ε∞ counts as a value.", "Electrons, at the zone-boundary point k = (0, 1, 0): the conductivity mass is 1.8, and α uses ⟨√m⟩² = 3.5. Summed over the polar modes, α is 0.90, and with a mean phonon of 87 meV the length √(ħ/2mω) is 3.5 Å. That is only a few atomic spacings, so the model's values are rough. The polaron is bound by 79.2 meV, and its mass is 2.2. With the band's anisotropy, the coupling is taken to add to the polaron's mass as α = 1.03 would in a round band. By direction and band, the masses run from about 1.5 to 21 or more, so one mass stands for them only roughly. None of these numbers for the electrons counts as a value, since the crystal may distort, and since their band is so far from a parabola that the fitted conductivity mass may be far too light, and since in r²SCAN+rVV10 another valley at the zone-boundary point k = (0.5, 0.5, 0), or a flat stretch of the band, lies within 0.05 eV of their edge, and the model leaves that out.", "Holes, at the zone-boundary point k = (0, 1, 0): the conductivity mass is 1.2, and α uses ⟨√m⟩² = 2.4. Summed over the polar modes, α is 0.79, and with a mean phonon of 89 meV the length √(ħ/2mω) is 4.2 Å. That is only a few atomic spacings, so the model's values are rough. The polaron is bound by 71.8 meV, and its mass is 1.5. With the band's anisotropy, the coupling is taken to add to the polaron's mass as α = 1.15 would in a round band. By direction and band, the masses run from about 0.46 to 12 or more, so one mass stands for them only roughly. None of these numbers for the holes counts as a value, since the crystal may distort.", "The remaining notes are on the crystal's structure and ground state.", "The crystal's relaxation moved far from the starting structure."]}, "run_times": {"this_property": ["r²SCAN+rVV10 finite-difference Γ-point phonons with their ground state (12 atoms, 75 k-points): 93 s on 16 vCPUs (Intel Xeon).", "r²SCAN DFPT permittivity and Born charges with their ground state (12 atoms, 75 k-points, further k-points of its own for the field's response): 15 s on 16 vCPUs (Intel Xeon).", "r²SCAN+rVV10 single point with band energies (12 atoms, 40 k-points, bands at 105 k-points): 9 s on 16 vCPUs (Intel Xeon).", "r²SCAN+rVV10 single point with band energies, 3 runs (12 atoms, 40 k-points, bands at 7 k-points): 7 to 10 s each on 4 vCPUs (Intel Xeon), summing to 25 s.", "Together these used 33 vCPU-minutes."]}}